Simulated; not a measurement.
{"step": "Si–H → bare Si + H in a nearby bond", "site": "a dangling bond on Si, backed by one Ge, one O and one Si", "place": "0.7 Å into the Si₀.₅Ge₀.₅ from interface 1, the upper (001) face of Si₀.₅Ge₀.₅ under SiO₂", "stack": "HfO₂/SiO₂ on Si₀.₅Ge₀.₅(001)", "series": ["H that leaves one passivated site, to end in a nearby bond (at H102, a dangling bond on Si, backed by one Ge, one O and one Si) in a stack of HfO₂/SiO₂ on Si₀.₅Ge₀.₅(001), by the charge", "the step X–H → bare X + H in a nearby bond (X is the site's own atom), at the dangling bonds in a stack of HfO₂/SiO₂ on Si₀.₅Ge₀.₅(001)", "X–H → bare X + H in a nearby bond (X is the site's own atom), at the dangling bond that H102 leaves in a stack of HfO₂/SiO₂ on Si(001), and in stacks of the same bonding, by the channel's share of Ge"], "model": "The clean cell has 289 atoms and is 10.9 × 10.9 Å in the plane. It repeats 16 Å of Si₀.₅Ge₀.₅, 6 Å of amorphous SiO₂, 10 Å of amorphous HfO₂ and 6 Å of amorphous SiO₂, with no vacuum. The cell is a periodic stack of 16 Å of Si₀.₅Ge₀.₅(001), at Si's r²SCAN lattice in the plane, and 10 Å of amorphous HfO₂, of about 9.5 g/cm³, with 6 Å of amorphous SiO₂ between them on each side. The alloy is ordered, and its outermost plane on each face is all Si. The channel's two faces have 24 Si–O and 4 Si–H bonds, and 2 Si–Si between their own atoms. The film has just enough oxygen to close every shell. The learned potentials NEP89 and PET-MAD melted the film and cooled it over about 160 ps, with restraints that kept the faces' chosen bonds, the layers and a small dipole, and kept it from crystallising. It was chosen from several such quenches for a clean gap and a weak field in the channel, in r²SCAN, as HfO₂/SiO₂ on Si(001), whose elements were then changed. r²SCAN made and undid 12 defects in it, to let it settle, and relaxed its atoms and its period. A real interface has many local structures, and this is only one model.", "method": "Plane-wave PAW DFT in our DFT code, with waves that fade out about a cutoff of 510 eV and end at 561, the one k-point (¼, ¼, ¼) and 0.01 eV of Gaussian smearing. A model of springs sketched routes for this step, with its possible partners and the sides from which they meet. A learned potential followed those, and proposed 4 routes. The meta-GGA r²SCAN took a single point at each one's top, and relaxed the ends of each, with all atoms free in a fixed lattice. It ran a climbing-image nudged elastic band of five inner images on 3 of them, and the one with about the lowest top is given, with a preference for the named bonds and for low ends. The screened hybrid HSE06 then relaxed that route's ends and band again. The values in the double range-separated hybrid HISS are single points on HSE06's structures. The values in the GGA RPBE are single points on r²SCAN's structures. The periodic images of each stage's fitted dipole are removed by this study's own model of layered dielectrics. Every functional's start, top and end were solved with a search for lower electronic states. This is one step at one site of one model, and another mechanism can be lower. The energies have no vibrations, tunnelling or temperature.", "known_errors": "Against 10 measured activation energies of H₂'s reaction with dangling bonds and of the H's loss, with zero-point terms, HSE06 was 0.35 eV off on average (16% of their size). That missed our marks, but beat predicting no change between like cases. The others' mean misses were: HISS 0.36 eV (17%), r²SCAN 0.39 eV (18%). At the Si and Ge of a channel, its barriers counted from H₂ in the gas were on average 0.33 eV too low (21%), and its energies to free an H atom 0.48 eV too high (18%). Some of the measured barriers count from H₂ dissolved in the oxide, which could move that first error by 0.1 eV (6%) either way. Those are all in Si, SiGe, SiC or SiO₂, and no other material's, passivant's or step's energy was checked. In 162 cases drawn at random, a wider search from another seed found a top over 0.1 eV lower in r²SCAN for 11, by up to 1.05 eV (65% of its barrier). In 124 cases, VASP's r²SCAN barrier on the same structures differed by 0.01 eV on average (0.9%).", "conventions": "The reaction energy is the end's less the start's. Each is this route's own local minimum, with the reactants or the products side by side, and their lowest form can lie well under it. Atoms keep their numbers in the clean stack, but for added ones and the site's own H, which follow those, and z runs across the layers. Each near atom is given in one periodic image, so a bond may cross the cell's edge. An IAO charge is an atom's charge in our DFT code's intrinsic atomic orbitals.", "bonds_in_HSE06": {"broken": ["Si88–Si96", "Si91–H290"], "formed": ["Si88–H290", "Si96–H290"]}, "barrier_eV": {"HSE06": 3.16, "HISS": 3.43, "r²SCAN": 3.08, "RPBE": 2.91}, "reverse_barrier_eV": {"HSE06": 0.85, "HISS": 0.95, "r²SCAN": 0.84, "RPBE": 0.77}, "reaction_energy_eV": {"HSE06": 2.3, "HISS": 2.49, "r²SCAN": 2.24, "RPBE": 2.14}, "agreement_of_the_functionals": {"spread_of_the_barrier": "0.52 eV, or 16% of HSE06's barrier", "all_give_the_reaction_energy_one_sign": true}, "paths": {"HSE06": {"distance_along_it_angstrom": [0.0, 0.87, 1.63, 2.24, 3.03, 3.75, 4.47], "uncorrected_energy_eV": [0.0, 0.46, 2.09, 2.27, 3.16, 2.52, 2.3], "lengths_angstrom": {"Si88–Si96": [2.38, 2.4, 2.39, 2.38, 2.69, 3.11, 3.16], "Si88–H290": [3.15, 2.59, 1.94, 1.65, 1.58, 1.69, 1.74], "Si91–H290": [1.48, 1.48, 1.49, 1.6, 1.99, 2.61, 3.06], "Si96–H290": [3.96, 3.18, 2.8, 2.52, 1.85, 1.55, 1.56]}}, "r²SCAN": {"distance_along_it_angstrom": [0.0, 0.88, 1.6, 2.11, 2.93, 3.64, 4.37], "uncorrected_energy_eV": [0.0, 0.48, 2.01, 2.2, 3.08, 2.46, 2.24], "lengths_angstrom": {"Si88–Si96": [2.38, 2.39, 2.39, 2.38, 2.71, 3.11, 3.16], "Si88–H290": [3.15, 2.56, 1.95, 1.71, 1.59, 1.69, 1.73], "Si91–H290": [1.48, 1.48, 1.49, 1.56, 2.0, 2.62, 3.07], "Si96–H290": [3.97, 3.16, 2.8, 2.54, 1.85, 1.55, 1.56]}}}, "hydrogen's_vibrations_in_r²SCAN": {"moving_atoms_with_all_others_held": ["H290"], "harmonic_modes_per_cm": {"start": [675, 795, 2192], "top": ["884i", 722, 1700], "end": [710, 833, 1788]}, "zero_point_energy_to_add_eV": {"barrier": {"H": -0.077, "D": -0.054}, "reverse_barrier": {"H": -0.056, "D": -0.04}, "reaction_energy": {"H": -0.021, "D": -0.015}}}, "rates": {"about": "Estimates as (kT/h) exp(−barrier/kT), with any zero-point term above, and with no entropy or tunnelling. They are for atoms that already lie as at that end, so the supply of a reactant isn't in them. A barrier under 0.15 eV has none, nor has a path with no top between its ends, or an end that is held or that lies over a dip. The isotope ratio is from the harmonic partition functions of the modes above. An error of 0.1 eV is a factor of 18 at 125 °C, and of 6 at 400 °C.", "forward at 125 °C": {"log10_per_second": {"HSE06": -26.1, "HISS": -29.5, "r²SCAN": -25.1, "RPBE": -22.9}, "spread_in_decades": 6.6, "rate_over_that_with_D_for_every_moving_H": 2.1}, "forward at 400 °C": {"log10_per_second": {"HSE06": -9.9, "HISS": -12.0, "r²SCAN": -9.3, "RPBE": -8.1}, "spread_in_decades": 3.9, "rate_over_that_with_D_for_every_moving_H": 1.7}, "reverse at 125 °C": {"log10_per_second": {"HSE06": 2.9, "HISS": 1.6, "r²SCAN": 3.0, "RPBE": 3.9}, "spread_in_decades": 2.3, "rate_over_that_with_D_for_every_moving_H": 1.7}, "reverse at 400 °C": {"log10_per_second": {"HSE06": 7.2, "HISS": 6.5, "r²SCAN": 7.3, "RPBE": 7.8}, "spread_in_decades": 1.3, "rate_over_that_with_D_for_every_moving_H": 1.5}}, "electrons_in_HSE06": {"gap of Si₀.₅Ge₀.₅, eV": 0.74, "start": {"iao_charges": {"H290": -0.1, "Si91": 0.69, "Si88": -0.16, "Si96": 1.1}}, "top": {"iao_charges": {"H290": 0.01, "Si91": 0.28, "Si88": 0.02, "Si96": 1.14}, "localised orbitals over the valence edge of Si₀.₅Ge₀.₅": [{"eV": -0.27, "spin": "both", "filling": 1.0, "largest_shares": {"Si91": 0.23, "Si88": 0.07, "Ge81": 0.06}}, {"eV": -0.23, "spin": "both", "filling": 1.0, "largest_shares": {"Si91": 0.14, "Ge81": 0.06, "Ge73": 0.03, "Ge65": 0.03}}]}, "end": {"iao_charges": {"H290": -0.18, "Si91": 0.28, "Si88": 0.12, "Si96": 1.27}, "localised orbitals over the valence edge of Si₀.₅Ge₀.₅": [{"eV": -0.32, "spin": "both", "filling": 1.0, "largest_shares": {"Si91": 0.25, "Si88": 0.08, "Ge81": 0.05}}]}}, "ends_in_HSE06": {"start": [{"atom": "H290", "bonds_angstrom": {"Si91": 1.477}}, {"atom": "Si91", "bonds_angstrom": {"H290": 1.477, "O97": 1.661, "Si88": 2.324, "Ge81": 2.34}, "bond_angles_degrees": [107.7, 107.7, 107.9, 109.7, 110.7, 113.1]}, {"atom": "Si88", "bonds_angstrom": {"Si91": 2.324, "Si80": 2.36, "Si75": 2.361, "Si96": 2.377}, "bond_angles_degrees": [101.4, 105.0, 106.0, 110.2, 113.1, 119.4]}, {"atom": "Si96", "bonds_angstrom": {"O99": 1.627, "O107": 1.65, "Si88": 2.377, "Ge87": 2.456}, "bond_angles_degrees": [100.0, 103.4, 103.6, 107.3, 114.4, 126.0]}], "end": [{"atom": "H290", "bonds_angstrom": {"Si96": 1.558, "Si88": 1.74}, "bond_angles_degrees": [146.9]}, {"atom": "Si91", "bonds_angstrom": {"O97": 1.713, "Si88": 2.314, "Ge81": 2.397}, "bond_angles_degrees": [89.0, 100.8, 101.7]}, {"atom": "Si88", "bonds_angstrom": {"H290": 1.74, "Si91": 2.314, "Si80": 2.332, "Si75": 2.338}, "bond_angles_degrees": [90.2, 97.0, 104.1, 115.1, 116.7, 123.8]}, {"atom": "Si96", "bonds_angstrom": {"H290": 1.558, "O99": 1.603, "O107": 1.625, "Ge87": 2.442}, "bond_angles_degrees": [94.6, 104.5, 104.9, 107.0, 107.9, 135.2]}]}, "near_atoms_in_HSE06_angstrom": {"start": {"H290": [1.85, -0.97, 0.93], "Si88": [-0.09, -0.01, -1.35], "Si96": [-1.52, 1.0, 0.26], "Si91": [1.11, -1.62, -0.18], "O107": [-0.82, 1.23, 1.73], "O97": [0.03, -2.73, 0.42], "O99": [-2.72, -0.06, 0.56], "O129": [0.29, -0.92, 2.82], "Si175": [0.04, 0.66, 3.0], "Si75": [1.27, 1.35, -2.71], "Si80": [-1.48, -1.37, -2.7], "O205": [1.48, 1.41, 3.03], "Ge87": [-2.75, 2.68, -1.04], "Si94": [-1.09, -3.86, -0.03], "O100": [1.44, 3.44, 1.41], "Ge81": [2.66, -2.76, -1.5], "Si95": [-3.93, -1.06, 0.14], "Si217": [0.75, -2.35, 3.45], "O103": [3.62, 1.86, 1.49], "O272": [2.2, -2.86, 2.86], "Ge67": [2.7, 0.02, -4.08], "Ge70": [-0.16, -2.77, -4.1], "Si78": [-1.44, 4.0, -2.6], "Ge73": [1.26, -4.2, -2.8], "O101": [4.2, -3.54, 1.21], "Si90": [3.74, -4.32, -0.14], "Si119": [3.72, -3.47, 2.75]}, "top, those over 0.1 Å from the start": {"H290": [0.0, 0.0, 0.0], "Si88": [0.04, -0.19, -1.56], "Si91": [1.26, -1.54, 0.13], "Si80": [-1.56, -1.42, -2.73]}, "end, those over 0.1 Å from the start": {"H290": [-0.55, 0.86, -0.62], "Si88": [0.24, -0.34, -1.6], "Si96": [-1.68, 1.18, 0.4], "Si91": [1.21, -1.52, 0.14], "O107": [-0.92, 1.28, 1.83], "O99": [-2.64, -0.1, 0.48], "Si75": [1.34, 1.34, -2.8], "Ge87": [-2.84, 2.75, -1.06], "Ge81": [2.58, -2.67, -1.46]}}, "other_routes_in_r²SCAN": ["Its top lies 0.00 eV over the given one's.", "Its top lies 0.01 eV over the given one's."], "run_times": ["r²SCAN relaxation in our DFT code (289 atoms): 192 s on 16 vCPUs (AMD EPYC).", "r²SCAN single point with a search for lower states in our DFT code, 6 runs (289 atoms): 392 to 713 s each on 32 vCPUs (AMD EPYC, Intel Xeon).", "sketches of the reaction's routes from a model of springs: 5 s on 2 vCPUs (Intel Xeon).", "searches for saddles and their ends with a learned potential, and not DFT (289 atoms): 36 s on one shared H100.", "r²SCAN single point in our DFT code, 4 runs (289 atoms): 110 to 354 s each on 16 vCPUs (AMD EPYC, Intel Xeon).", "r²SCAN relaxation of a reaction's end in our DFT code, 8 runs (289 atoms): 153 to 809 s each on 16 vCPUs (AMD EPYC, Intel Xeon).", "r²SCAN elastic band in our DFT code, 3 runs (289 atoms): 918 to 2,323 s each on 32 vCPUs (AMD EPYC, Intel Xeon).", "HSE06 relaxation in our DFT code (289 atoms): 46 s on one H200.", "HSE06 single point with a search for lower states in our DFT code (289 atoms): 80 s on one H200.", "HSE06 relaxation of a reaction's end in our DFT code, 2 runs (289 atoms): 444 to 469 s each on 32 vCPUs (AMD EPYC).", "HSE06 elastic band in our DFT code (289 atoms): 172 s on one H100.", "HSE06 single point with a search for lower states in our DFT code, 5 runs (289 atoms): 83 to 108 s each on one H100.", "HISS single point with a search for lower states in our DFT code, 5 runs (289 atoms): 101 to 137 s each on one H100.", "HISS single point with a search for lower states in our DFT code (289 atoms): 98 s on one H200.", "RPBE single point with a search for lower states in our DFT code, 6 runs (289 atoms): 110 to 541 s each on 32 vCPUs (AMD EPYC, Intel Xeon).", "r²SCAN displacements of hydrogen in our DFT code, 3 runs (289 atoms): 368 to 1,341 s each on 16 vCPUs (AMD EPYC, Intel Xeon)."]}